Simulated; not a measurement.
{"formula": "La2Hf2O7", "space_group": "Fd-3m", "property": "point defect", "of": {"defect": "interstitial H"}, "method": {"name": "HSE06 supercell at one k-point, with the atoms held where r²SCAN left them after a search in PBEsol, and corrected for its size", "program": "VASP 6.6.1, with our DFT code for the band gap and the permittivities, and pydefect 0.10.1 for the correction", "known_error": "Hydrogen's levels were 0.09 eV from measured ones on average in eight semiconductors, though in wide gaps it came out deep where a shallow state is also seen."}, "notes": ["Charges from +1 to −1 were calculated, in a supercell of 88 atoms whose images lie 10.8 Å apart. There, at one mean-value k-point, away from Γ, VASP relaxed twelve defect structures with PBEsol, and then, with r²SCAN, the best at each charge that the defect held. A relaxation stops, often at its first step in the second functional, once it is predicted to gain under 4 meV more in the first or 8 meV in the second, and that gain is counted. One that runs out of steps may have up to 50 meV left. The size correction (after Kumagai and Oba) uses a static permittivity of 27.", "Only its likeliest places were calculated, so a lower one may have been missed. Only the nearest neighbours are listed, so longer bonds may be left out.", "The remaining notes are on the crystal's structure and ground state.", "The gap in r²SCAN is typically 20 to 30% too narrow, by our tests."], "caution": "Some of these results are doubtful; see the notes after them.", "structure": {"origin_choice": 2, "cell": {"a": 10.773}, "sites": [["La", "16c", 0, 0, 0], ["Hf", "16d", 0.5, 0.5, 0.5], ["O", "8a", 0.125, 0.125, 0.125], ["O", "48f", 0.42, 0.125, 0.125]], "relaxed_in": "r²SCAN", "starting_structure": "a calculated one from the Materials Project"}, "values": {"host_band_gap_eV": 5.98, "stable_charges": [1, -1], "transition_levels": [{"charges": "+1/-1", "above_valence_band_eV": 3.59, "below_conduction_band_eV": 2.39}]}, "ground_state": {"method": "r²SCAN", "program": "our DFT code", "energy_above_hull_meV_per_atom": 0, "magnetic_order": "none"}, "notes_on_the_results": {"notes": ["VASP then ran HSE06 on three of the defect's structures and on the perfect cell, with the atoms held. Those are the states that were stable in r²SCAN or might become so, and the hybrid hasn't tested any other charge. The valence-band top is the perfect cell's highest level, moved by r²SCAN's step from its k-point to the true top, and the gap of 6.0 eV is HSE06's by our DFT code. These values leave out spin–orbit coupling, which narrows the ground state's gap by 0.06 eV.", "As the Fermi level rises through the gap, the defect's charge goes from +1 to −1. (+1/−1) lies 3.59 eV above the valence-band top and 2.39 eV below the conduction-band bottom. It takes more than one electron at once (negative U), and there the charge 0 lies 1.75 eV higher.", "Counting from the valence-band top, the study from r²SCAN's energies, in the same gap, has (+1/−1) at 3.50 eV.", "At a charge of +1, it has 1 O at 0.98 Å. At a charge of −1, it has 4 Hf at 2.21 Å and 6 O at 2.37 Å.", "Much of the conduction-band bottom lies on La, whose 4f levels r²SCAN misplaces, so the defect's levels are less sure than usual.", "HSE06 often makes so wide a gap too narrow, by a few tenths of an eV or, in the widest, by over 2 eV, so levels may lie further from one edge or both than is given, and one just inside the true gap may be missed.", "The remaining notes are on the crystal's structure and ground state.", "Learned potentials relaxed some other structures of this formula and put them higher, and DFT didn't calculate them, so one may still be lower."]}, "run_times": {"this_property": ["Our DFT code, HSE06 single point with band energies (22 atoms, 16 k-points, bands at 1 k-point): 55 s on 16 vCPUs (AMD EPYC).", "Our DFT code, r²SCAN single point with band energies (22 atoms, 4×4×4 k-mesh, bands at 4 k-points): 9 s on 4 vCPUs (AMD EPYC).", "Our DFT code, r²SCAN DFPT Γ-point phonons, permittivity and Born charges with their ground state (22 atoms, 3×3×3 k-mesh, further k-points of its own for the field's response): 45 s on 16 vCPUs (AMD EPYC).", "pydefect, finite-size charge corrections, 14 runs: 2 to 4 s each on 4 vCPUs, summing to 32 s.", "Its runs, timed or not, include those on the perfect crystal, and the semilocal search for the defect's structures."]}}